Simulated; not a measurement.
{"formula": "Sn2TaSe6", "space_group": "C2/m", "property": "electric field gradients and quadrupole couplings", "method": {"name": "r²SCAN+rVV10", "program": "dft", "known_error": "In our tests on 74 crystals, 83 quadrupole couplings of various elements lay typically 10% from the measured ones, and within 25% four times in five, though small ones can be far off."}, "notes": ["The gradients are for atoms at rest. Vzz is the tensor's principal value of largest size. A coupling is the size of eQVzz/h, for the isotope's tabulated quadrupole moment Q (Stone, IAEA, INDC(NDS)-0833, 2021). A site's number counts its element's sites in the structure's order.", "Spin–orbit coupling is left out, which can move the gradients at and beside Sn and Ta. In our tests it moved some heavy elements' by next to nothing, and Bi's in Bi₂Se₃ by over half."], "caution": "Some of these results are doubtful; see the notes after them.", "structure": {"cell": {"a": 16.972, "b": 3.697, "c": 7.62, "beta": 102.41}, "sites": [["Sn", "4i", 0.333, 0, 0.6619], ["Ta", "2a", 0, 0, 0], ["Se", "4i", 0.1557, 0, 0.0694], ["Se", "4i", 0.1681, 0, 0.5939], ["Se", "4i", 0.5009, 0, 0.758]], "relaxed_in": "r²SCAN+rVV10", "starting_structure": "a calculated one from the Alexandria database"}, "values": {"sites": {"Sn": {"Vzz_1e21_V_per_m2": 3.72, "asymmetry": 0.14}, "Ta": {"Vzz_1e21_V_per_m2": -9.36, "asymmetry": 0.49, "Vzz_axis": "towards a neighbouring Se", "isotope": "181Ta", "quadrupole_coupling_size_MHz": 717, "highest_NQR_line_MHz": 150}, "Se1": {"Vzz_1e21_V_per_m2": -17.4, "asymmetry": 0.14}, "Se2": {"Vzz_1e21_V_per_m2": 9.82, "asymmetry": 0.49}, "Se3": {"Vzz_1e21_V_per_m2": 8.73, "asymmetry": 0.99}}}, "ground_state": {"method": "r²SCAN+rVV10", "program": "dft", "energy_above_hull_meV_per_atom": 43, "magnetic_order": "none"}, "notes_on_the_results": {"notes": ["By Löwdin's projections, Ta's d orbitals hold 3.58 electrons, and dxy + dx²−y² − (dxz + dyz)/2 − dz² is −0.01, with z along the axis of Vzz. These counts move charge from anions to cations, so they compare only between sites with like neighbours, and to about 0.03 electron. A positive imbalance makes Vzz more positive, but uneven p orbitals, which aren't counted, often outweigh it.", "At Sn, Se1, Se2 and Se3, a coarser mesh of k-points may change the gradient by up to a quarter, or by 0.04 × 10²¹ V/m² where it is small.", "Where the asymmetry is near 1, Vzz's sign and axis say little."]}, "run_times": {"this_property": ["r²SCAN+rVV10 single point with electric field gradients, 2 runs (9 atoms): 27 s (972 k-points) and 39 s (1,728 k-points) on 16 vCPUs (AMD EPYC).", "r²SCAN+rVV10 single point (9 atoms, 450 k-points): 16 s on 16 vCPUs (AMD EPYC).", "Together these used 22 vCPU-minutes."]}}